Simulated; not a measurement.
{"formula": "Co2MnGa", "space_group": "Fm-3m", "property": "magnetic moments under pressure", "method": {"name": "r²SCAN, from cells of slightly less and more volume with the shape and atoms relaxed, at 0 K", "program": "dft", "known_error": "In our tests of r²SCAN on three strongly magnetic metals, the net moment's fall with pressure was within 12% of the measured one in two of them, but three times too small in YFe₂, and in 29 crystals whose d ln m/d ln V was 1 or more, another meta-GGA found no magnetic order in half, and typically differed by a factor of two in the rest."}, "notes": ["The remaining notes are on the crystal's structure and ground state.", "r²SCAN can give a metal moments that are too large, or that the real one lacks, and can choose the wrong order."], "values": {"log_moment_slope_with_log_volume": 1.11, "hydrostatic_bulk_modulus_GPa": 188}, "structure": {"cell": {"a": 5.677}, "sites": [["Co", "8c", 0.25, 0.25, 0.25], ["Mn", "4a", 0, 0, 0], ["Ga", "4b", 0.5, 0.5, 0.5]], "relaxed_in": "r²SCAN", "starting_structure": "a calculated one from the Materials Project"}, "ground_state": {"method": "r²SCAN", "program": "dft", "energy_above_hull_meV_per_atom": 0, "magnetic_order": "ferromagnetic"}, "notes_on_the_results": {"notes": ["With 2% less and more volume (steps of 0.02 in ln V), and the shape and atoms relaxed, in the same magnetic order, the pressure changes by +4.00 and −3.51 GPa, which is a bulk modulus of 188 GPa.", "The integral of the spin density's size, which is 1.33 μB per atom, changes by −1.94% when squeezed and by +2.50% when stretched, so d ln m/d ln V is 1.11. The net moment changes by −0.078 and +0.108 μB per formula unit."]}, "run_times": {"this_property": ["r²SCAN relaxation in a fixed cell, 3 runs (4 atoms, 17×17×17 k-mesh, spin-polarised, 1 step): 13 s each on 16 vCPUs, summing to 39 s."]}}